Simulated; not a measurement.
{"material": "amorphous Si₅₃Al₄₇ oxynitride with 22% N", "family": "silicate glasses and oxynitrides", "design": {"base": "Si", "second": "Al", "second_percent": 47, "third": null, "third_percent": 0, "fourth": null, "fourth_percent": 0, "nitrogen": 22}, "nominal_atomic_percent": {"Al": 18.15, "N": 13.51, "O": 47.89, "Si": 20.46}, "method": "One cell of this glass, which learned potentials quenched from the melt and DFT then relaxed. One cell's values scatter about the glass's. Springs kept the hot anions from pairing. So fast a quench leaves more disorder than a real glass has, and the composition may really crystallise or unmix. VASP then calculated the cells in r²SCAN+rVV10 at one k-point, without spin. A cell counts as relaxed if no force is over 0.15 eV/Å. A learned potential proposes how the ions follow a strain or a field, and directions in which it slides are pinned. That can leave one cell's modulus a fifth too high. The moduli are Voigt's averages, an upper bound. Neighbours are counted within 1.32 times the cation's usual distance to its three nearest anions, and their means are over the cations. The mean bond length averages each kind of bond's median. The formation energy is from the elements' crystals and molecules, whose runs had their own cutoff and k-meshes, with no correction. The electrons' responses are plain r²SCAN's. The spectrum is of independent electrons on a finer mesh, with the empty bands raised by HSE06's shift. Tauc's line is fitted where α is 30,000 to 200,000 per cm, and no gap is given where it ends well below the cells' lowest transitions. The index is at 633 nm, from ε∞ in a finite field, with that spectrum's dispersion.", "check_against_measurements": {"summary": "Against measurements on dense films and bulk glasses of oxides and oxynitrides, this method's mean error, and its root-mean-square error in a change, were: density 1% low and 5% (45 cases); Young's modulus 18% low and 21% (29 cases); index 1% high and 3% (34 cases); dielectric constant κ 3% low and 37% (76 cases); Tauc gap 13% low and 23% (31 cases, and 1 with no value). Over amorphous materials of all sorts, they were 1% high and 2% for 50 bond lengths, and 1% high and 13% for 53 coordination numbers. No formation energy or thermal conductivity was compared.", "properties": {"density": {"bar": "met", "least_change_taken_as_resolved": "12%"}, "Young's modulus": {"bar": "missed, with an error in a change of 21% (23% among films), against a bar of 11% and 64% for predicting no change", "least_change_taken_as_resolved": "26%"}, "refractive index": {"bar": "missed, with an error in a change of 4.1% among films, against a bar of 3.5% and 19% for predicting no change", "least_change_taken_as_resolved": "7%"}, "dielectric constant κ": {"bar": "missed, with an error in a change of 37% (45% among films), against a bar of 15% and 90% for predicting no change", "least_change_taken_as_resolved": "57%"}, "Tauc gap": {"bar": "missed, with an error in a change of 23%, against a bar of 9% and 39% for predicting no change", "least_change_taken_as_resolved": "26%"}, "mean bond length": {"bar": "missed, with an error in a change of 2.7% among films, against a bar of 2% and 22% for predicting no change", "least_change_taken_as_resolved": "4%"}, "mean coordination number": {"bar": "missed, with an error in a change of 13% (15% among films), against a bar of 10% and 69% for predicting no change", "least_change_taken_as_resolved": "17%"}}}, "atoms_in_the_cell": {"Al": 19, "N": 13, "O": 49, "Si": 20}, "density_g_per_cm3": 2.761, "youngs_modulus_gpa": 112.316, "mean_coordination": 4.128, "mean_bond_length_angstrom": 1.738, "formation_energy_ev_per_atom": -2.605, "bulk_modulus_gpa": 92.678, "shear_modulus_gpa": 43.265, "failures": [], "structure_from_the_learned_potential": {"cubic_cell_side_angstrom": 10.73, "positions_angstrom": {"Al": [[7.283, 8.031, 3.362], [10.0, 5.507, 0.762], [5.657, 9.322, 5.934], [2.468, 2.752, 3.005], [2.393, 6.906, 0.498], [4.791, 0.46, 3.529], [2.676, 5.874, 8.195], [5.131, 7.85, 10.508], [10.693, 0.594, 4.066], [9.642, 3.403, 2.66], [8.016, 0.513, 3.615], [7.789, 7.285, 5.853], [0.164, 5.585, 7.001], [7.791, 7.66, 10.258], [4.074, 2.854, 10.584], [2.553, 9.746, 5.573], [8.198, 0.107, 9.439], [2.021, 6.688, 5.196], [7.349, 3.995, 0.041]], "N": [[0.754, 3.027, 10.221], [4.251, 1.055, 10.111], [7.521, 2.531, 6.079], [9.103, 3.512, 0.781], [5.914, 2.898, 10.665], [8.96, 8.485, 6.584], [1.165, 5.561, 0.502], [7.682, 9.702, 2.683], [6.77, 0.948, 8.64], [9.658, 6.434, 8.137], [0.43, 9.942, 2.842], [7.099, 6.068, 7.019], [7.057, 10.502, 6.278]], "O": [[0.045, 7.335, 3.128], [5.331, 8.202, 7.215], [5.24, 1.738, 6.329], [5.165, 10.335, 2.062], [1.127, 0.209, 5.663], [1.938, 8.372, 4.503], [9.673, 5.278, 2.498], [9.223, 10.552, 4.795], [7.033, 0.288, 0.244], [10.636, 1.039, 0.947], [6.623, 5.352, 0.903], [0.333, 8.715, 8.356], [8.586, 8.976, 9.247], [3.654, 6.181, 4.907], [9.322, 1.655, 3.209], [6.593, 8.212, 4.958], [9.706, 0.233, 7.289], [2.13, 8.056, 1.762], [1.236, 1.858, 7.841], [2.632, 4.02, 4.189], [2.925, 3.302, 1.189], [2.397, 7.345, 9.358], [6.018, 7.159, 2.608], [3.136, 3.553, 9.221], [6.273, 7.12, 9.345], [9.391, 4.348, 6.909], [0.731, 3.496, 2.23], [7.864, 4.527, 9.174], [9.302, 1.404, 9.598], [4.545, 4.968, 2.671], [6.398, 1.393, 3.934], [9.103, 3.994, 4.339], [2.041, 10.103, 9.505], [3.87, 1.839, 3.419], [4.267, 10.075, 4.976], [10.348, 2.207, 5.764], [4.387, 5.861, 8.004], [8.497, 6.848, 4.245], [1.327, 1.397, 3.186], [1.701, 6.625, 6.906], [4.259, 6.565, 0.646], [6.604, 8.565, 0.509], [4.088, 9.137, 10.497], [2.475, 0.176, 1.148], [0.246, 5.873, 5.116], [5.346, 3.979, 4.858], [2.671, 9.123, 7.172], [1.339, 4.546, 7.941], [9.03, 6.799, 0.234]], "Si": [[0.288, 1.108, 6.789], [8.357, 5.323, 7.915], [5.712, 6.744, 7.782], [9.613, 8.124, 8.091], [6.031, 2.563, 5.135], [5.921, 1.342, 10.052], [1.621, 3.148, 8.794], [1.923, 8.806, 8.557], [1.063, 0.403, 1.855], [10.045, 2.242, 10.729], [8.692, 10.095, 6.258], [1.147, 8.475, 2.955], [6.589, 9.939, 1.452], [4.048, 4.777, 4.21], [9.02, 3.218, 5.73], [3.268, 10.511, 10.508], [5.43, 5.94, 1.77], [9.936, 6.158, 3.823], [1.434, 3.938, 0.809], [6.67, 1.253, 7.021]]}}, "structure_relaxed_by_dft": {"cubic_cell_side_angstrom": 10.706, "positions_angstrom": {"Al": [[7.263, 8.01, 3.349], [9.982, 5.497, 0.741], [5.631, 9.292, 5.923], [2.463, 2.755, 3.014], [2.386, 6.895, 0.497], [4.775, 0.46, 3.52], [2.668, 5.843, 8.194], [5.116, 7.828, 10.461], [10.67, 0.607, 4.078], [9.625, 3.405, 2.642], [8.0, 0.52, 3.591], [7.772, 7.255, 5.834], [0.163, 5.567, 6.991], [7.775, 7.654, 10.23], [4.076, 2.856, 10.567], [2.547, 9.723, 5.558], [8.191, 0.104, 9.394], [2.01, 6.671, 5.197], [7.342, 3.989, 0.05]], "N": [[0.771, 2.998, 10.21], [4.242, 1.062, 10.077], [7.502, 2.532, 6.038], [9.093, 3.51, 0.766], [5.909, 2.891, 10.668], [8.952, 8.456, 6.552], [1.166, 5.544, 0.49], [7.664, 9.679, 2.668], [6.772, 0.973, 8.615], [9.628, 6.411, 8.119], [0.416, 9.918, 2.849], [7.08, 6.03, 6.988], [7.024, 10.476, 6.273]], "O": [[0.061, 7.289, 3.138], [5.314, 8.17, 7.201], [5.219, 1.751, 6.31], [5.143, 10.321, 2.045], [1.119, 0.194, 5.655], [1.932, 8.353, 4.506], [9.645, 5.269, 2.468], [9.19, 10.543, 4.782], [7.017, 0.278, 0.226], [10.6, 1.039, 0.971], [6.617, 5.344, 0.916], [0.332, 8.692, 8.34], [8.558, 8.967, 9.21], [3.657, 6.191, 4.915], [9.295, 1.68, 3.218], [6.586, 8.203, 4.947], [9.663, 0.233, 7.276], [2.13, 8.041, 1.764], [1.239, 1.848, 7.821], [2.613, 4.029, 4.202], [2.93, 3.288, 1.201], [2.396, 7.332, 9.344], [5.976, 7.158, 2.607], [3.132, 3.567, 9.215], [6.273, 7.096, 9.315], [9.376, 4.321, 6.902], [0.737, 3.49, 2.238], [7.841, 4.494, 9.15], [9.304, 1.387, 9.573], [4.509, 4.968, 2.662], [6.387, 1.39, 3.909], [9.119, 4.027, 4.33], [2.024, 10.087, 9.489], [3.879, 1.863, 3.45], [4.252, 10.054, 4.958], [10.323, 2.184, 5.737], [4.378, 5.826, 8.002], [8.472, 6.82, 4.227], [1.336, 1.391, 3.202], [1.7, 6.608, 6.908], [4.247, 6.545, 0.628], [6.582, 8.538, 0.502], [4.086, 9.124, 10.454], [2.47, 0.186, 1.149], [0.251, 5.846, 5.12], [5.347, 3.997, 4.835], [2.676, 9.11, 7.158], [1.327, 4.522, 7.922], [9.022, 6.796, 0.221]], "Si": [[0.281, 1.095, 6.782], [8.335, 5.298, 7.897], [5.702, 6.707, 7.757], [9.591, 8.101, 8.063], [6.005, 2.565, 5.104], [5.913, 1.347, 10.027], [1.623, 3.133, 8.779], [1.922, 8.786, 8.54], [1.06, 0.397, 1.866], [10.027, 2.234, 0.002], [8.655, 10.063, 6.237], [1.139, 8.45, 2.962], [6.568, 9.914, 1.44], [4.034, 4.786, 4.209], [9.006, 3.213, 5.709], [3.262, 10.497, 10.48], [5.407, 5.933, 1.764], [9.907, 6.107, 3.822], [1.442, 3.927, 0.812], [6.655, 1.262, 6.996]]}}, "run_times": ["melt and quench on the learned potential PET-MAD-S 1.6 (with VASP's single points, to correct its pressure), 6 runs (101 atoms): 5,121 to 6,447 s each on 4 vCPUs (AMD EPYC, Intel Xeon).", "r²SCAN+rVV10 relaxation in VASP, 6 runs (101 atoms): 286 to 948 s each on 16 vCPUs (AMD EPYC, Intel Xeon).", "r²SCAN response to a field in VASP, 4 runs (101 atoms): 826 to 967 s each on 16 vCPUs (AMD EPYC).", "r²SCAN+rVV10 force constants in VASP, 4 runs (101 atoms): 398 to 612 s each on 16 vCPUs (AMD EPYC, Intel Xeon).", "r²SCAN+rVV10 elastic constants in VASP, 5 runs (101 atoms): 545 to 717 s each on 16 vCPUs (AMD EPYC, Intel Xeon).", "HSE06 levels in VASP, 4 runs (101 atoms): 97 to 167 s each on 16 vCPUs (AMD EPYC).", "r²SCAN optical spectrum in VASP, 4 runs (101 atoms): 378 to 515 s each on 16 vCPUs (AMD EPYC, Intel Xeon).", "r²SCAN+rVV10 elastic constants in VASP, with no result: 578 s on 16 vCPUs (AMD EPYC)."]}